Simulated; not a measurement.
{"formula": "CuPdSe", "space_group": "C2/m", "property": "band gap", "method": {"name": "HSE06, without phonons or spin–orbit coupling", "program": "dft", "known_error": "In our tests HSE06 closed several narrow gaps, of up to 0.3 eV, and an optical one of 0.75 eV. A zero can also be false where the real crystal has a lower symmetry."}, "notes": ["The calculation keeps the crystal's symmetry, so it could miss a gap that needs orbitals or charges to order, or atoms to pair."], "values": {"band_gap_eV": 0.0}, "structure": {"cell": {"a": 8.673, "b": 3.723, "c": 6.251, "beta": 104.11}, "sites": [["Cu", "4i", 0.1251, 0, 0.424], ["Pd", "4i", 0.3996, 0, 0.2705], ["Se", "4i", 0.324, 0, 0.8084]], "relaxed_in": "r²SCAN", "starting_structure": "a calculated one from the Alexandria database"}, "ground_state": {"method": "r²SCAN", "program": "dft", "energy_above_hull_meV_per_atom": 108, "band_gap_eV": 0.0, "magnetic_order": "none"}, "run_times": {"this_property": ["HSE06 single point with band energies (6 atoms, 162 k-points, bands at 8 k-points): 36 s on 16 vCPUs (Intel Xeon).", "HSE06 single point (6 atoms, 162 k-points): 10 s on 16 vCPUs (AMD EPYC).", "Together these used 12 vCPU-minutes."]}}